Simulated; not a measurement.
{"material": "Cmcm TiSi₂(010) on Pnma SrRuO₃(010)", "family": "joints between two conductors", "design": {"substrate": "SrRuO3", "film": "TiSi2 Cmcm", "fit": 1}, "method": "One abrupt interface between two stoichiometric slabs in vacuum, at 0 K, with the film strained to the substrate. Each crystal was relaxed beforehand in r²SCAN+rVV10 in VASP. The learned potential PET-MAD ranked its faces and endings, and with D3 chose the arrangement, and but for a ferromagnet set the film's thinning and inner displacements and each slab's far face, which DFT holds as they are. r²SCAN+rVV10 in our DFT code (PAW, 480 eV, dipole correction) relaxed up to 6 Å on each side of the interface, and the same atoms of each slab alone, for up to three pairs of endings. The values are those of the pair with the highest work of separation less what its two cuts cost in the potential.", "check_against_measurements": {"summary": "The works were compared with published values for 30 pairs. The 6 pairs of solid elements, whose values rest on estimated surface energies, were 0.27 J/m² off (root mean square), but the 24 of a metal on a carbide, nitride or boride, mostly measured as liquid drops and then raised by 28% (the median by which the solid metals' calculated surface energies exceed their liquids' measured surface tensions), were 1.3 J/m² too high on average, and their differences hardly beat predicting none (1.15 against 1.26 J/m²). The work functions of 41 faces, nearly all of elements, were 0.31 eV off, and 0.11 eV too low on average. Works between other compounds, and the distance, are unchecked. About a fifth of the library was added after this comparison: most of its magnets, ordered alloys and semimetals, every crystal of over 24 atoms, and those with Pr, Nd or a noble gas.", "properties": {"work of separation": {"bar": "missed, with an error in a change of 1.18 J/m², against a bar of 0.45 and 1.44 for predicting no change", "least_change_taken_as_resolved": "1.45 J/m²"}, "contact potential": {"bar": "missed, with an error in a change of 0.41 eV, against a bar of 0.30 and 0.82 for predicting no change", "least_change_taken_as_resolved": "0.45 eV"}}}, "known_limit": "Where a line on other endings gives only their values, their warnings weren't printed. Such an ending may have a field, charge in its bands, next to no gap or rearranged atoms, as about half of those in a test of junctions did.", "warnings": ["Nothing tests whether the two crystals would react, or whether this interface could be grown. Other faces, endings or oxygen contents can give very different values."], "substrate": {"formula": "SrRuO3", "space_group": "Pnma", "lattice_lengths_A": [5.531, 7.848, 5.568], "face": "(010)", "cells_in_the_ending": 1, "outer_planes_before_relaxing": "Ru₂O₂, O₂ at 0.5 Å, Sr₂O₂ at 2.2 Å", "bare_work_function_eV": 4.78}, "film": {"formula": "TiSi2", "space_group": "Cmcm", "lattice_lengths_A": [3.522, 13.501, 3.563], "face": "(010)", "cells_in_the_ending": 1, "outer_planes_before_relaxing": "Ti, Si at 0.6 Å, Si at 2.2 Å, Ti at 2.8 Å", "bare_work_function_eV": 3.7}, "fit": "5 cells of TiSi₂(010) on 2 of SrRuO₃(010), with [10-2] along [10-1], in 61.6 Å² and 120 atoms; the film is strained by −0.6% and −1.3% in the plane and +0.5% along its normal", "values": {"work_of_separation_J_per_m2": 4.32, "shortest_distance_across_A": 1.85, "contact_potential_eV": -1.08}, "standard_errors": {}, "definitions": {"work_of_separation_J_per_m2": "The energy to part the interface into two relaxed slabs, with the film still strained.", "shortest_distance_across_A": "The shortest distance between an atom of the substrate and one of the film.", "contact_potential_eV": "The film's work function less the substrate's, on the bare faces that join."}, "search": ["the learned potential PET-MAD, with D3's dispersion, relaxed 48 placings of 6 pairs of endings, and has a work of separation of 4.01 J/m² for this one", "SrRuO₃ ends, before relaxing and in one cell of its face, in Ru₂O₂, O₂ at 0.5 Å, Sr₂O₂ at 2.2 Å", "TiSi₂ ends, before relaxing and in one cell of its face, in Ti, Si at 0.6 Å, Si at 2.2 Å, Ti at 2.8 Å", "in the search, ferromagnetic SrRuO₃ kept its bulk's structure throughout"], "other_endings": ["in the same DFT with TiSi₂ ending in Si, Ti at 0.6 Å, Si₂ at 2.6 Å, which ranks 0.13 J/m² behind: contact potential −0.54 eV and work of separation 4.05 J/m²", "in the same DFT with TiSi₂ ending in Si₂, Ti at 2.0 Å, Si at 2.6 Å, which ranks 0.69 J/m² behind: contact potential +0.53 eV and work of separation 3.65 J/m²"], "bonding": "shortest distance across 1.85 Å (Ti–O, the film's atom first); contacts within 1.17 times their covalent radii and 0.7 Å of both atoms' shortest: Ti–O 13.0 per nm² at 1.85–2.31 Å, Si–O 1.6 per nm² at 1.86 Å, Si–Ru 8.1 per nm² at 2.36–2.60 Å, Ti–Ru 3.2 per nm² at 2.38–2.46 Å", "structure": {"cell_A": [[5.532, 5.568, 0.0], [-5.532, 5.568, 0.0], [0.0, 0.0, 38.4]], "symbols": "Sr Sr O O O O Ru Ru O O Sr Sr O O O O Ru Ru O O Sr Sr O O O O Ru Ru O O Sr Sr O O O O Ru Ru O O Sr Sr O O O O Ru Ru O O Sr Sr O O O O Ru Ru O O Si Si Ti Si Si Ti Si Si Ti Si Si Ti Si Si Ti Si Si Ti Si Si Ti Si Si Ti Si Si Ti Si Si Ti Si Si Ti Si Si Ti Si Si Ti Si Si Ti Si Si Ti Si Si Ti Si Si Ti Si Si Ti Si Si Ti Si Si Ti", "substrate_atoms": 60, "positions_from_the_learned_potential_A": [[-0.12, 8.33, 7.61], [-2.89, 5.59, 7.61], [2.79, 3.09, 7.61], [0.02, 5.26, 7.61], [-1.54, 6.8, 9.35], [1.22, 1.55, 9.35], [0.0, 0.0, 9.57], [2.77, 2.78, 9.57], [1.54, 4.34, 9.8], [-1.22, 9.58, 9.8], [0.12, 2.8, 11.53], [2.89, 5.55, 11.53], [-2.79, 8.04, 11.53], [-0.02, 5.88, 11.53], [-1.22, 9.58, 13.27], [1.54, 4.34, 13.27], [2.77, 2.78, 13.5], [0.0, 0.0, 13.5], [1.22, 1.55, 13.72], [-1.54, 6.8, 13.72], [-0.12, 8.33, 15.46], [-2.89, 5.59, 15.46], [2.79, 3.09, 15.46], [0.02, 5.26, 15.46], [-1.54, 6.8, 17.19], [1.22, 1.55, 17.19], [0.0, 0.0, 17.42], [2.77, 2.78, 17.42], [1.54, 4.34, 17.64], [-1.22, 9.58, 17.64], [-0.12, 2.77, 7.61], [2.64, 5.59, 7.61], [-2.75, 3.09, 7.61], [0.02, 10.83, 7.61], [3.99, 6.8, 9.35], [1.22, 7.12, 9.35], [0.0, 5.57, 9.57], [-2.77, 2.78, 9.57], [-3.99, 4.34, 9.8], [-1.22, 4.01, 9.8], [0.12, 8.37, 11.53], [-2.64, 5.55, 11.53], [2.75, 8.04, 11.53], [-0.02, 0.31, 11.53], [-1.22, 4.01, 13.27], [-3.99, 4.34, 13.27], [-2.77, 2.78, 13.5], [0.0, 5.57, 13.5], [1.22, 7.12, 13.72], [3.99, 6.8, 13.72], [-0.12, 2.77, 15.46], [2.64, 5.59, 15.46], [-2.75, 3.09, 15.46], [0.02, 10.83, 15.46], [3.99, 6.8, 17.19], [1.22, 7.12, 17.19], [0.0, 5.57, 17.42], [-2.77, 2.78, 17.42], [-3.99, 4.34, 17.64], [-1.22, 4.01, 17.64], [-0.98, 3.14, 30.79], [2.35, 7.6, 30.78], [-2.64, 3.7, 28.75], [4.0, 7.04, 28.26], [1.23, 9.82, 26.63], [2.34, 7.6, 26.0], [-2.65, 3.71, 24.05], [4.0, 7.04, 24.02], [-1.01, 3.16, 22.06], [2.32, 7.54, 21.72], [-2.74, 3.54, 20.02], [0.71, 8.3, 18.84], [3.45, 5.37, 30.79], [1.24, 4.26, 30.78], [1.79, 5.93, 28.75], [2.89, 3.7, 28.26], [0.13, 6.48, 26.63], [1.24, 4.26, 26.0], [1.79, 5.91, 24.04], [2.91, 3.7, 24.02], [3.49, 5.34, 22.05], [1.23, 4.28, 21.46], [1.59, 6.11, 19.93], [-0.5, 4.48, 19.38], [-3.19, 7.6, 30.79], [0.13, 0.92, 30.78], [0.68, 2.59, 28.75], [-3.74, 5.93, 28.26], [-0.98, 3.14, 26.63], [0.13, 0.91, 26.0], [0.69, 2.6, 24.05], [-3.74, 5.93, 24.02], [-3.16, 7.63, 22.07], [0.16, 0.93, 21.67], [0.81, 2.47, 19.99], [4.01, 7.0, 19.19], [1.24, 9.82, 30.79], [-0.97, 8.71, 30.78], [-0.42, 10.38, 28.75], [0.68, 8.15, 28.26], [3.45, 5.37, 26.63], [-0.98, 8.71, 26.0], [-0.42, 10.37, 24.04], [0.68, 8.15, 24.03], [1.23, 9.81, 22.04], [-0.96, 8.56, 21.11], [-0.35, 10.52, 19.98], [2.86, 4.06, 19.26], [0.13, 6.48, 30.79], [-2.08, 5.37, 30.78], [-1.53, 7.04, 28.75], [-0.43, 4.81, 28.26], [-3.19, 7.6, 26.63], [-2.08, 5.37, 26.0], [-1.53, 7.04, 24.04], [-0.44, 4.81, 24.03], [0.1, 6.48, 22.09], [-2.1, 5.5, 21.21], [-1.45, 6.97, 19.01], [-3.74, 5.9, 19.05]], "relaxed_positions_A": [[-0.12, 8.33, 7.61], [-2.89, 5.59, 7.61], [2.79, 3.09, 7.61], [0.02, 5.26, 7.61], [-1.54, 6.8, 9.35], [1.22, 1.55, 9.35], [0.0, 0.0, 9.57], [2.77, 2.78, 9.57], [1.54, 4.34, 9.8], [-1.22, 9.58, 9.8], [0.12, 2.8, 11.53], [2.89, 5.55, 11.53], [-2.79, 8.04, 11.53], [-0.02, 5.88, 11.53], [-1.25, 9.63, 13.25], [1.53, 4.29, 13.19], [2.77, 2.79, 13.49], [0.01, 0.03, 13.5], [1.28, 1.52, 13.7], [-1.47, 6.84, 13.7], [-0.1, 8.37, 15.22], [-2.89, 5.53, 15.35], [2.73, 3.13, 15.4], [0.28, 5.27, 15.46], [-1.54, 6.55, 17.08], [1.08, 1.52, 17.56], [-0.11, -0.16, 17.61], [2.82, 2.61, 17.45], [2.03, 4.53, 17.76], [-0.92, 9.14, 17.38], [-0.12, 2.77, 7.61], [2.64, 5.59, 7.61], [-2.75, 3.09, 7.61], [0.02, 10.83, 7.61], [3.99, 6.8, 9.35], [1.22, 7.12, 9.35], [0.0, 5.57, 9.57], [-2.77, 2.78, 9.57], [-3.99, 4.34, 9.8], [-1.22, 4.01, 9.8], [0.12, 8.37, 11.53], [-2.64, 5.55, 11.53], [2.75, 8.04, 11.53], [-0.02, 0.31, 11.53], [-1.22, 4.09, 13.27], [-4.02, 4.28, 13.32], [-2.69, 2.8, 13.52], [0.07, 5.57, 13.51], [1.34, 7.07, 13.68], [4.06, 6.85, 13.68], [0.03, 2.79, 15.54], [2.79, 5.64, 15.5], [-2.5, 3.12, 15.49], [-0.02, 10.91, 15.49], [3.85, 6.73, 17.54], [1.3, 7.55, 17.12], [0.31, 5.79, 17.51], [-2.56, 3.03, 17.62], [-3.72, 4.71, 17.61], [-0.7, 4.01, 17.66], [-1.1, 3.09, 30.97], [2.22, 7.55, 30.96], [-2.76, 3.65, 28.93], [3.87, 6.99, 28.43], [1.11, 9.77, 26.81], [2.22, 7.54, 26.18], [-2.77, 3.65, 24.19], [3.87, 6.99, 24.18], [-1.15, 3.1, 22.21], [2.15, 7.48, 21.62], [-2.89, 3.56, 20.05], [0.55, 8.56, 18.52], [3.32, 5.32, 30.97], [1.11, 4.21, 30.96], [1.66, 5.87, 28.93], [2.77, 3.65, 28.43], [0.0, 6.43, 26.81], [1.11, 4.2, 26.18], [1.67, 5.87, 24.2], [2.79, 3.64, 24.17], [3.35, 5.29, 22.21], [1.09, 4.28, 21.57], [1.28, 6.09, 19.9], [-0.67, 4.44, 19.45], [-3.32, 7.55, 30.97], [0.01, 0.87, 30.96], [0.56, 2.53, 28.93], [-3.87, 5.87, 28.43], [-1.1, 3.09, 26.81], [0.0, 0.86, 26.18], [0.57, 2.54, 24.19], [-3.86, 5.88, 24.16], [-3.28, 7.58, 22.18], [0.03, 0.85, 21.75], [0.57, 2.48, 20.19], [3.81, 6.89, 19.39], [1.11, 9.77, 30.97], [-1.1, 8.66, 30.96], [-0.55, 10.33, 28.93], [0.55, 8.1, 28.43], [3.32, 5.32, 26.81], [-1.1, 8.66, 26.18], [-0.54, 10.31, 24.18], [0.55, 8.1, 24.18], [1.11, 9.75, 22.16], [-1.03, 8.41, 21.04], [-0.49, 10.45, 20.07], [2.61, 3.88, 19.45], [0.0, 6.43, 30.97], [-2.21, 5.32, 30.96], [-1.66, 6.99, 28.93], [-0.55, 4.76, 28.43], [-3.32, 7.54, 26.81], [-2.21, 5.32, 26.18], [-1.66, 7.0, 24.19], [-0.57, 4.76, 24.19], [-0.02, 6.4, 22.25], [-2.22, 5.44, 21.3], [-1.41, 6.86, 18.9], [-3.81, 6.1, 19.1]], "largest_force_eV_per_A": 0.07}, "run_times": ["structure search with the learned potential PET-MAD and D3 (120 atoms): 238 s on 16 vCPUs (AMD EPYC).", "r²SCAN+rVV10 relaxation of a slab in our DFT code, 6 runs (60 to 120 atoms): 33 to 1,199 s each on 16 vCPUs (AMD EPYC, Intel Xeon).", "r²SCAN+rVV10 single point of a slab in our DFT code, 6 runs (60 to 120 atoms): 24 to 1,209 s each on 16 vCPUs (AMD EPYC, Intel Xeon).", "r²SCAN+rVV10 relaxation of a slab in our DFT code (120 atoms): 2,721 s on 16 vCPUs (Intel Xeon).", "r²SCAN+rVV10 single point of a slab in our DFT code (120 atoms): 2,904 s on 16 vCPUs (AMD EPYC)."]}